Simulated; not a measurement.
{"formula": "CoSnS", "space_group": "P2_1/c", "property": "relaxed structure and formation energy", "method": {"name": "r²SCAN", "program": "dft", "known_error": "On compounds other than oxides and halides in our tests, it missed measured formation enthalpies by 0.06 eV per atom and volumes by 1.6% on average. Its competing phases and elements may have used any of our builds. Put on one zero, their energies agreed within 0.13 meV per atom in nine of ten, but about one magnetic run in fifty ended in another state."}, "notes": ["A learned potential took the relaxation's first steps, and DFT finished it. No distortion of lower symmetry was looked for, except any that an order of spins or orbitals brings, so the crystal may be unstable against one.", "The values with spin–orbit coupling rest on a further run, with no atom moved. All the others leave it out.", "The hull is built from a list of measured and predicted phases of these elements, in the same method. Most of those were relaxed by a learned potential and then loosely by DFT, which in a few left the potential's cell as it was.", "In our tests the cohesive energies of 22 transition metals missed by 0.4 eV per atom on average, and a compound carries its elements' errors in proportion.", "r²SCAN puts the magnetic metals Cr, Fe and Co too low in energy beside many of their compounds, so this crystal's energy above the hull may be too high."], "caution": "Some of these results are doubtful; see the notes after them.", "values": {"formation_energy_eV_per_atom": -0.353, "energy_above_hull_meV_per_atom": 4, "cohesive_energy_eV_per_atom": 4.0, "band_gap_eV": 0.21, "gap_is_direct": false, "least_direct_gap_eV": 0.53, "density_g_per_cm3": 7.03, "volume_Å3_per_atom": 16.52, "magnetic_order": "none", "formation_energy_with_spin_orbit_eV_per_atom": -0.351, "band_gap_with_spin_orbit_eV": 0.21, "least_direct_gap_with_spin_orbit_eV": 0.49, "dimensions_of_bonding": 3, "is_polar": false, "nearest_neighbours_Å": {"Co–S": 2.19, "Co–Sn": 2.57}, "neighbours": {"Co": "3 S (1 at 2.19, 1 at 2.21 and 1 at 2.25 Å), 3 Sn (1 at 2.57, 1 at 2.59 and 1 at 2.62 Å) and 1 Co at 2.57 Å", "Sn": "3 Co (1 at 2.57, 1 at 2.59 and 1 at 2.62 Å), 3 S (1 at 2.61, 1 at 3.19 and 1 at 3.23 Å) and 3 Sn (1 at 3.19 and 2 at 3.30 Å) [3 more S at 3.39 to 3.46 Å]", "S": "3 Co (1 at 2.19, 1 at 2.21 and 1 at 2.25 Å) and 3 Sn (1 at 2.61, 1 at 3.19 and 1 at 3.23 Å)"}, "lowest_mixture_of_other_formulas": [{"formula": "Co2Sn3S3", "space_group": "R-3", "share_of_atoms": 0.889, "formation_energy_eV_per_atom": -0.401, "structure_is_from": "Alexandria"}, {"formula": "Co", "share_of_atoms": 0.111}], "energy_above_that_mixture_meV_per_atom": 4}, "structure": {"cell": {"a": 6.027, "b": 5.924, "c": 6.02, "beta": 112.75}, "sites": [["Co", "4e", 0.1923, 0.0201, 0.192], ["Sn", "4e", 0.3534, 0.6351, 0.1282], ["S", "4e", 0.1436, 0.1373, 0.8278]], "relaxed_in": "r²SCAN", "before_relaxation": {"source": "a guess, made by putting other elements into another crystal's structure, and relaxing or resizing it with learned potentials", "space_group": "P2_1/c", "cell": {"a": 6.021, "b": 5.918, "c": 6.021, "beta": 112.46}, "sites": [["Co", "4e", 0.1934, 0.0198, 0.192], ["Sn", "4e", 0.3526, 0.6347, 0.1267], ["S", "4e", 0.143, 0.1371, 0.8276]]}}, "notes_on_the_results": {"notes": ["With a gap as narrow as this crystal's, r²SCAN can put the wrong valley lowest, as it does in Ge.", "Through its 3 S, Co shares an edge with 1 Co, and corners with 4 Co (Co–S–Co 128 to 131°) and 9 Sn. Through its 3 S, Sn shares an edge with 1 Sn, and corners with 9 Co and 4 Sn (Sn–S–Sn 72 to 128°).", "The formation energy is relative to ferromagnetic fcc Co (lower in r²SCAN than its usual form), grey Sn and orthorhombic S₈.", "An estimate puts this formula's other structure higher. It rests on a stored DFT result in the DFT code's r²SCAN+rVV10, shifted by a fit to the scale of the DFT code's r²SCAN. Only the shift depends on a structure that a learned potential relaxed. The nearest is in space group Pmn2_1, and is estimated to lie about 35 meV per atom higher.", "The relaxed crystal is itself among the listed phases, one built by analogy with a form of CoGeS.", "No lower state came from starting with parallel or opposed spins.", "The band gap is indirect, from a point near k = (0.32, 0, 0.23) to the zone-boundary point k = (0.5, 0, 0). At their nearest, the two edges' k-points lie 0.26 Å⁻¹ apart. The least direct gap lies at the zone-boundary point k = (0.5, 0.5, −0.5). Here k is in the reciprocal axes of the conventional cell.", "In r²SCAN, a gap as narrow as this crystal's is often half the real one, or less."]}, "run_times": {"relaxation_and_ground_state": ["The learned potential PET-OMat, first guess at the structure, which DFT may not use (12 atoms): 12 s on 4 vCPUs (AMD EPYC).", "r²SCAN single point, 5 runs (12 atoms): from 14 s (64 k-points, light settings) to 32 s (192 k-points) on 4 vCPUs (AMD EPYC), summing to 1.8 min.", "r²SCAN single point, 7 runs: from 15 s (12 atoms, 150 k-points, spin-polarised, light settings) to 19 s (12 atoms, 160 k-points, spin-polarised, light settings) on 16 vCPUs (AMD EPYC), summing to 2.0 min.", "r²SCAN relaxation, 5 runs: from 10 s (12 atoms, 96 k-points, 7 steps) to 62 s (24 atoms, 48 k-points, spin-polarised, 10 steps) on 16 vCPUs (AMD EPYC), summing to 3.0 min.", "r²SCAN single point with band energies (12 atoms, 120 k-points, bands at 201 k-points): 21 s on 16 vCPUs (AMD EPYC).", "r²SCAN single point with band energies, 2 runs (12 atoms, 120 k-points): 21 s (bands at 50 k-points) and 22 s (bands at 10 k-points) on 4 vCPUs (AMD EPYC).", "r²SCAN+SOC single point with band energies (12 atoms, 64 k-points, bands at 14 k-points): 15 s on 16 vCPUs (AMD EPYC).", "Together these used 1.7 vCPU-hours."]}}